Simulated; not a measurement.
{"formula": "Ba2LaMnSe5", "space_group": "Cmc2_1", "property": "refractive index and optical absorption", "method": {"name": "r²SCAN+rVV10 by independent particles, moved to HSE06's gap, without excitons, local fields, phonons or spin–orbit coupling", "program": "dft", "known_error": "We have no test on magnets, and in our tests on 54 other crystals with direct gaps over 1.2 eV, it missed the refractive index measured below the gap by 3% on average."}, "notes": ["HSE06 can hold up moments and open a false gap in a compound that is really a metal, as many with one d electron or a mixed valence are.", "The onsets share the error of HSE06's gap. In our tests on 44 magnetic insulators of 3d metals, HSE06 missed the measured gap, mostly an edge of absorption, by 0.7 eV on average, and was usually too wide.", "The remaining notes are on the crystal's structure and ground state.", "r²SCAN+rVV10 can choose the wrong magnetic order, or give one to a crystal that really has none."], "caution": "Some of these results are doubtful; see the notes after them.", "values": {"refractive_index_at_long_wavelengths": 3.05, "electronic_permittivity": 9.28, "refractive_index_at_589_nm": 2.02, "refractive_index_at_589_nm_by_polarisation": {"along a": 2.3, "along b": 1.85, "along c": 1.95}, "birefringence_at_long_wavelengths": 0.142, "birefringence_at_589_nm": 0.449, "abbe_number": null, "onset_of_direct_absorption_at_1_per_μm_eV": 0.77, "onset_above_band_gap_eV": 0.05, "onset_of_direct_absorption_at_10_per_μm_eV": 0.84, "direct_absorption_at_589_nm_per_μm": 8.8, "efficiency_of_an_ideal_solar_cell_0.5_μm_thick_by_direct_absorption_percent": 22.8}, "structure": {"cell": {"a": 4.439, "b": 18.279, "c": 13.361}, "sites": [["Ba", "4a", 0, 0.1188, 0], ["Ba", "4a", 0, 0.1277, 0.3445], ["La", "4a", 0, 0.1899, 0.6576], ["Mn", "4a", 0, 0.4554, 0.2596], ["Se", "4a", 0, 0.0211, 0.6787], ["Se", "4a", 0, 0.3076, 0.0099], ["Se", "4a", 0, 0.3252, 0.3172], ["Se", "4a", 0, 0.3462, 0.6725], ["Se", "4a", 0, 0.4942, 0.9238]], "relaxed_in": "r²SCAN+rVV10", "starting_structure": "a calculated one from the Alexandria database"}, "ground_state": {"method": "r²SCAN+rVV10", "program": "dft", "energy_above_hull_meV_per_atom": 76, "magnetic_order": "antiferromagnetic"}, "notes_on_the_results": {"notes": ["Every transition is moved up by 0.46 eV, which makes the least direct gap 0.77 eV, as in HSE06. The band gap in HSE06 is 0.72 eV, and without phonons nothing is absorbed between the two.", "The transition across r²SCAN+rVV10's least direct gap is forbidden or nearly so: its Kane energy 2|p|²/m is under 0.01 eV. The first transition at that point whose mean Kane energy is 1 eV or more lies 3.03 eV higher. But absorption is strong just above that gap, so the transition across the least direct gap doesn't describe the edge.", "Up to 8 eV, the mean ε₂, smoothed by 0.1 eV, has peaks of 7.8 at 0.9 eV, 5.4 at 1.3 eV and 8.0 at 6.7 eV.", "Light of 589 nm lies above the direct gap, so the index there is the real part of a complex one, which we haven't tested and which can change fast with the wavelength. The mean index rises by 0.3964 from 656 to 486 nm, for an Abbe number of 2.6, which doesn't count, since the crystal absorbs at or near those wavelengths.", "Sunlight (AM1.5G) offers 59.6 mA/cm² above the band gap of 0.72 eV, of which a film 500 nm thick on a mirror, with no reflection at its front, absorbs 56.1 by direct transitions. With only the radiative loss of a perfect absorber with that gap, a film's efficiency would be 22.8%. That is as uncertain as the absorption near the edge.", "The shift exceeds the gap that it corrects, so the strength of the absorption near the edge is uncertain. Where that absorption is strong, the index is uncertain too, even at long wavelengths. In a magnet one shift for all transitions is crude, and those within an ion's own shell, which colour many such crystals, are missing. r²SCAN+rVV10 misplaces the f levels of La, so the transitions from or to them are unreliable.", "The order of its spins splits polarisations that the given structure makes alike, so the spread of the onsets is unsure, and the birefringence may owe something to that order.", "The remaining notes are on the crystal's structure and ground state.", "Against the structure on which the magnetic orders were first compared, the lowest one's relaxation strains the crystal by up to 1.6% and shifts atoms by up to 0.12 Å.", "Calculated moments can open a gap as narrow as this crystal's in one that is really a metal, as r²SCAN's do in TaSe₂, though a real gap may also be wider."]}, "run_times": {"this_property": ["HSE06 single point with band energies, 3 runs (36 atoms, 4 k-points, bands at 5 k-points, spin-polarised): 1.8 to 2.4 min each on 32 vCPUs (AMD EPYC), summing to 6.0 min.", "PBEsol+U single point, 2 runs (36 atoms, 4 k-points, spin-polarised): 20 to 22 s each on 4 vCPUs (AMD EPYC).", "PBEsol+U search for the lowest filling of the orbitals (36 atoms, 4 k-points, spin-polarised, light settings): 1.9 min on 4 vCPUs (AMD EPYC).", "r²SCAN+rVV10 single point with independent-particle optics (36 atoms, 96 k-points, 549 bands, k·p interpolation between the k-points, spin-polarised): 9.6 min on 32 vCPUs (AMD EPYC).", "r²SCAN+rVV10 single point with independent-particle optics (36 atoms, 96 k-points, 1 k-point for the optics, 154 empty bands, spin-polarised): 53 min on 16 vCPUs (AMD EPYC).", "Together these used 23 vCPU-hours."]}}